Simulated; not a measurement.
{"formula": "ScCoNiSn", "space_group": "F-43m", "property": "orbital make-up of the electronic states", "method": {"name": "r²SCAN, with Löwdin's projections of the states", "program": "our DFT code", "known_error": "In our tests on 61 crystals, our DFT code and VASP agreed within 0.05 eV on a centre and 1 point on a share nine times in ten, but another choice of orbitals often changes a share by 10 to 60% of itself, and typically moves a centre by 0.1 eV, or by 0.3 for an early metal's d and 0.7 for a metal's p."}, "notes": ["Our DFT code projects the states on free atoms' orbitals, made orthogonal by Löwdin's method, and our own script averages over energy, so counts and shares are approximate.", "A shell's centre is the mean energy of the middle 80% of its filled states, over all its element's atoms, and its marks are the means around their 10% and 90% points. Its count includes its share of the bonds, so a formally empty shell has one too.", "Energies are from the Fermi level, and states are counted down to −12 eV, or −17 for Sc 3d, Sn 5s and Sn 5p. A shell may have gaps between its marks, so its centre is a mean and needn't be a level. Weight in a distant band can pull a mark far out, and the centre too.", "Densities of states are of both spins, and are converged to about 5%, except beside narrow peaks and in dips. Those at the Fermi level are averaged over about 0.1 eV, so beside a steep edge they take in its tail.", "The rest of the states lies in shells that aren't named, such as most elements' outer s, or in no orbital, as between the atoms. Most metals' empty p shells aren't projected on, so their neighbours' counts and shares take in part of that weight.", "The d shell of Sc is wide enough to take in part of the neighbours' states, so its weight in the filled states and at the Fermi level can be too high.", "These states are calculated without spin–orbit coupling, which would split Sn 5p.", "The remaining notes are on the crystal's structure and ground state.", "r²SCAN puts the magnetic metals Cr, Fe and Co too low in energy beside many of their compounds, so one that has been made can seem unstable, most of all where that element is among its competing phases.", "r²SCAN can give a metal moments that are too large, or that the real one lacks, and can choose the wrong order."], "structure": {"cell": {"a": 6.241}, "sites": [["Sc", "4a", 0, 0, 0], ["Co", "4c", 0.25, 0.25, 0.25], ["Ni", "4d", 0.75, 0.75, 0.75], ["Sn", "4b", 0.5, 0.5, 0.5]], "relaxed_in": "r²SCAN", "starting_structure": "a calculated one from the Materials Project"}, "values": {"filled_shells": {"Sc 3d": {"electrons_per_atom": 2.1, "centre_eV": -2.47, "lower_mark_eV": -5.9, "upper_mark_eV": -0.6}, "Co 3d": {"electrons_per_atom": 7.9, "centre_eV": -2.39, "lower_mark_eV": -3.9, "upper_mark_eV": -1.2}, "Ni 3d": {"electrons_per_atom": 8.9, "centre_eV": -2.4, "lower_mark_eV": -3.6, "upper_mark_eV": -1.5}, "Sn 5s": {"electrons_per_atom": 1.4, "centre_eV": -8.76, "lower_mark_eV": -9.9, "upper_mark_eV": -5.0}, "Sn 5p": {"electrons_per_atom": 3.3, "centre_eV": -3.85, "lower_mark_eV": -5.8, "upper_mark_eV": -1.2}}, "states_at_the_fermi_level_per_eV_per_atom": 0.23, "mean_states_per_eV_per_atom_in_ranges_from_the_fermi_level": {"−1.5 to 0 eV": 0.64, "−0.3 to 0 eV": 0.19, "0 to 0.3 eV": 0.28, "0 to 1.5 eV": 0.47}, "shares_at_the_fermi_level_percent": {"Sc 3d": 37, "Ni 3d": 25, "Sn 5p": 13, "Co 3d": 10, "Sn 5s": 1, "the rest": 14}, "states_at_the_fermi_level_per_eV_per_atom_of_its_element": {"Sc 3d": 0.34, "Co 3d": 0.091, "Ni 3d": 0.23, "Sn 5s": 0.009, "Sn 5p": 0.12}}, "ground_state": {"method": "r²SCAN", "program": "our DFT code", "energy_above_hull_meV_per_atom": 22, "magnetic_order": "ferromagnetic"}, "notes_on_the_results": {"notes": ["Within 1.5 eV of the Fermi level the density of states, per eV and atom and averaged over about 0.1 eV, is highest (1.73) at the lower end of that range. Within 1.5 eV of the Fermi level it is lowest (0.18) at +1.25 eV."]}, "run_times": {"this_property": ["Our DFT code, r²SCAN single point with density of states (4 atoms, 10×10×10 k-mesh, 18×18×18 k-mesh for the density of states, spin-polarised): 59 s on 4 vCPUs (AMD EPYC)."]}}